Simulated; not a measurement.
{"formula": "CeBiO2Cl2", "space_group": "P4mm", "property": "refractive index and optical absorption", "method": {"name": "r²SCAN+U by independent particles, moved to HSE06's gap, without excitons, local fields, phonons or spin–orbit coupling", "program": "dft", "known_error": "In our test on PbTe, whose gap spin–orbit coupling nearly closes, this method falsely made it a solar cell of 28% efficiency."}, "notes": ["Spin–orbit coupling, which is left out, splits a partly filled f shell, and may change the gap and this spectrum markedly.", "The onsets share the error of HSE06's gap. We have no test on such magnets, and in our tests on 44 magnetic insulators of 3d metals HSE06 missed the measured gap by 0.7 eV on average.", "The remaining notes are on the crystal's structure and ground state.", "The ground state's two gaps alone don't show whether spin–orbit coupling has inverted the bands.", "In our tests on UO₂, CeO₂ and CeF₃, the gap in r²SCAN+U was about 1 to 3 eV too narrow (against the measured gaps in Chen and Kaltsoyannis, J. Phys. Chem. C 126, 11426, 2022; Lukens et al., Chemical Science, 2023; and Itoh et al., Journal of Luminescence, 2009).", "With spin–orbit coupling a gap in r²SCAN+U is usually too narrow, unless the bands are inverted, so it needn't be nearer the real one than the gap without.", "r²SCAN+U can choose the wrong magnetic order, or give one to a crystal that really has none."], "caution": "Some of these results are doubtful; see the notes after them.", "structure": {"cell": {"a": 3.994, "c": 7.129}, "sites": [["Ce", "1a", 0, 0, 0], ["Bi", "1b", 0.5, 0.5, 0.3452], ["O", "2c", 0.5, 0, 0.1842], ["Cl", "1a", 0, 0, 0.5587], ["Cl", "1b", 0.5, 0.5, 0.835]], "relaxed_in": "r²SCAN+U (U = 1 eV on Ce)", "starting_structure": "a calculated one from the Open Quantum Materials Database"}, "values": {"refractive_index_at_long_wavelengths": 2.12, "electronic_permittivity": 4.49, "refractive_index_at_589_nm": 2.17, "refractive_index_at_589_nm_by_polarisation": {"across c": 2.2, "along c": 2.12}, "birefringence_at_long_wavelengths": 0.075, "birefringence_at_589_nm": 0.081, "abbe_number": null, "onset_of_direct_absorption_at_1_per_μm_eV": 4.61, "onset_above_band_gap_eV": 2.47, "onset_of_direct_absorption_at_10_per_μm_eV": 5.49, "direct_absorption_at_589_nm_per_μm": 0, "efficiency_of_an_ideal_solar_cell_0.5_μm_thick_by_direct_absorption_percent": 2.3}, "ground_state": {"method": "r²SCAN+U", "program": "dft", "energy_above_hull_meV_per_atom": 8, "magnetic_order": "ferromagnetic", "kind_of_order_is_decided_in_this_method": false}, "notes_on_the_results": {"notes": ["Spin–orbit coupling takes much of r²SCAN+U's gap, so this spectrum, which lacks it, may be far from the real one.", "Every transition is moved up by 1.34 eV, which makes the least direct gap 2.15 eV, as in HSE06. That is also its band gap, to within 0.02 eV.", "The transition across r²SCAN+U's least direct gap, at Z, is forbidden or nearly so: its Kane energy 2|p|²/m is under 0.01 eV. The first transition at that point whose mean Kane energy is 1 eV or more lies 2.43 eV higher.", "Direct absorption that is under 1 per μm, but can still matter in a thick piece, begins at the least direct gap of 2.15 eV.", "Some polarisation reaches 1 per μm at 4.58 eV, and at 4.98 eV all of them do, a spread of 0.40 eV. By axis, it is first reached at 4.85 eV across c and 4.58 eV along c.", "Up to 9 eV, the mean ε₂, smoothed by 0.1 eV, has a peak of 9.0 at 7.7 eV.", "The mean index rises by 0.0402 from 656 to 486 nm, for an Abbe number of 29.1, which doesn't count, since the crystal absorbs at or near those wavelengths.", "Sunlight (AM1.5G) offers 11.7 mA/cm² above the band gap of 2.14 eV, of which a film 500 nm thick on a mirror, with no reflection at its front, absorbs 1.4. With only the radiative loss of a perfect absorber with that gap, a film's efficiency would be 2.3%. That is as uncertain as the absorption near the edge.", "The shift exceeds the gap that it corrects, so the strength of the absorption near the edge is uncertain. Where that absorption is strong, the index is uncertain too, even at long wavelengths. In a magnet one shift for all transitions is crude, and those within an ion's own shell, which colour many such crystals, are missing. Its magnetic order, with its orbitals, has less symmetry than the given structure, and so adds to any difference between polarisations. Domains, or warmth, would average that part out. With Bi, spin–orbit coupling could lower the edge by anything from almost nothing to about 1.2 eV, and no value from this spectrum is corrected for that. If p, d or f levels of Bi form a band edge, spin–orbit coupling mixes them, which can brighten a weak or forbidden transition, though not one that parity forbids, and can shrink the spread between polarisations. r²SCAN+U misplaces the f levels of Ce, so the transitions from or to them are unreliable.", "The order of its spins splits polarisations that the given structure makes alike, so the spread of the onsets is unsure, and the birefringence may owe something to that order.", "The remaining notes are on the crystal's structure and ground state.", "The magnetic order is undecided, since the lowest states are too close to rank with confidence.", "An order of the f orbitals strains the crystal by up to 0.2%, which is averaged out in the structure that is given."]}, "run_times": {"this_property": ["HSE06 single point with band energies (6 atoms, 64 k-points, bands at 1 k-point, spin-polarised): 1.7 min on 16 vCPUs (Intel Xeon).", "r²SCAN+U single point with independent-particle optics, 2 runs (6 atoms, 336 k-points, spin-polarised): 2.2 min (1 k-point for the optics, 22 empty bands) and 13 min (35 empty bands, k·p interpolation between the k-points) on 4 vCPUs (Intel Xeon).", "Together these used 89 vCPU-minutes."]}}